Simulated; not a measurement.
{"material": "LaIr₂ on Si(110)", "family": "metallic compounds on silicon and germanium", "design": {"semiconductor": "Si", "face": "(110)", "contact": "LaIr2"}, "name": "LaIr₂ on Si(110)", "semiconductor": "Si", "semiconductor_face": "(110)", "contact": "LaIr2", "contact_structure": "relaxed from COD 2310884", "contact_space_group": "Fd-3m", "spin": "none, so any magnetic order is left out", "terminating_element": null, "segregated_element": null, "method": "Periodic cells of alternating semiconductor and contact, each with two interfaces and its own orientation of the contact, which takes the strain. The learned potential PET-MAD chose each cell's endings and arrangement. Our DFT code then relaxed all but the semiconductor's middle in r²SCAN (PAW, 480 eV). A barrier joins r²SCAN's Fermi level to the bulk's HSE06 band edges through the electrostatic potential in that middle, with spin–orbit coupling in the valence edge. It and the interface energy are means of the cell's two interfaces. The interface energy is against the bulk semiconductor and the strained contact, whose strain energy is the learned potential's, at the chemical potentials given, and against the pure element for any added atoms. A relaxation has settled once its forces are under 0.12 eV/Å and the next step promises under 0.03 eV, or once they are under 0.35 eV/Å and two steps have gained under 0.03 eV.", "check_against_measurements": {"summary": "This method failed its comparison with measurements on such contacts. Against published barriers of 12 compound contacts on Si and Ge, half of them sputtered nitrides and most with one reading, it was 0.30 eV off (root mean square). The difference between two contacts was 0.36 eV off, which is worse than the 0.26 eV of predicting none, and had the right sign in only 7 of 18 pairs that differ by 0.2 eV or more. Three of the nitrides, including the worst miss, had an amorphous layer at the interface, which the calculation lacks, but it fails without them too. SiGe and interface energies are unchecked. So these values are this method's, and aren't known to be a real contact's.", "properties": {}}, "notes": ["every interface is clean and at 0 K; the search lets the outer 3 to 4 Å of each crystal mix, which for a reactive metal can take up most or all of the contact, as that may be only 11 Å thick", "the search is short and can miss the lowest arrangement, and the barriers have no image lowering or band bending", "the k-mesh is shifted to leave out the zone's centre, so states at a band's very edge aren't sampled; a negative barrier means that the Fermi level lies in the band, and its size is rough", "VASP supplied the band edges' small steps from the k-mesh to the true extrema, and the spin–orbit shift"], "caution": "Some of these results are doubtful; see the notes after them.", "electron_barrier_eV": 0.46, "hole_barrier_eV": 0.66, "hse06_band_gap_eV": 1.12, "interface_energy_J_per_m2": -0.18, "values_are": "means over the cells", "cells_without_a_result": 0, "barrier_standard_error_eV": 0.19, "barrier_standard_error_is": "from these cells' scatter", "chemical_potentials_against_the_elements_eV": {"Si": 0.0, "La": -1.18, "Ir": -0.59}, "cells": [{"contact_face": "(110)", "contact_strains_percent": [-0.1, -0.1], "area_angstrom2": 41.8, "formula": "Ir22La11Si54", "electron_barrier_eV": 0.66, "hole_barrier_eV": 0.46, "interface_energy_J_per_m2": -0.26, "rough_electron_barriers_at_the_semiconductors_upper_and_lower_faces_from_the_field_in_its_middle_eV": [0.8, 0.52], "depth_of_the_deepest_atom_whose_bonding_differs_from_the_bulks_angstrom": 3.6, "k_mesh": [6, 4, 1], "largest_force_eV_per_angstrom": 0.037, "relaxation_settled": true, "thickest_mixed_layer_angstrom": 3.5, "contact_atoms": 33, "contact_atoms_over_3.6_angstrom_from_the_semiconductors": 17, "structure_from_the_learned_potential": {"lattice_angstrom": [[0.0, 5.44, 0.0], [-7.693, 0.0, 0.0], [-0.905, -2.153, 40.033]], "species": ["Ir", "Ir", "Ir", "Ir", "La", "La", "Si", "Ir", "Si", "Si", "Ir", "Si", "Si", "Si", "Si", "Si", "Si", "Si", "Si", "Si", "Si", "Si", "Si", "Si", "Si", "Si", "Si", "Si", "Si", "Si", "Si", "Si", "Si", "Si", "Si", "Si", "Si", "Si", "Si", "Si", "Si", "Si", "Si", "Si", "Si", "Si", "Si", "Si", "Si", "Si", "Si", "Si", "Si", "Si", "Si", "Si", "Si", "Si", "Ir", "La", "Ir", "Si", "Si", "Si", "Si", "Ir", "Ir", "La", "La", "Ir", "Ir", "Ir", "La", "La", "Ir", "Ir", "Ir", "Ir", "La", "La", "Ir", "Ir", "Ir", "Ir", "La", "La", "Ir"], "cartesian_positions_angstrom": [[-2.417, 3.866, -16.057], [-6.087, 1.152, -16.022], [-0.519, 5.336, -14.823], [-0.387, 2.631, -14.775], [-5.274, 3.945, -14.704], [-3.264, 1.252, -14.476], [-6.445, 1.244, -13.628], [-2.332, 3.978, -13.29], [-0.101, 3.291, -12.53], [-0.986, 0.342, -12.515], [-6.514, 5.084, -11.795], [-4.051, 4.372, -11.752], [-1.99, 2.28, -11.64], [-5.658, 2.627, -11.575], [-7.647, 0.013, -9.674], [-3.817, 5.41, -9.61], [-5.729, 1.356, -9.596], [-1.913, 1.34, -9.528], [-7.679, 4.083, -7.74], [-3.848, 4.074, -7.682], [-5.765, 2.734, -7.678], [-1.916, 2.742, -7.66], [-5.771, 1.359, -5.77], [-1.913, 1.357, -5.76], [-3.845, 0.008, -5.767], [0.005, -0.008, -5.788], [-3.846, 4.08, -3.846], [0.0, 4.08, -3.846], [-1.923, 2.72, -3.846], [-5.77, 2.72, -3.846], [-1.923, 1.36, -1.923], [-5.77, 1.36, -1.923], [0.0, 0.0, -1.923], [-3.846, 0.0, -1.923], [0.0, 4.08, 0.0], [-3.846, 4.08, 0.0], [-5.77, 2.72, 0.0], [-1.923, 2.72, 0.0], [-5.77, 1.36, 1.923], [-1.923, 1.36, 1.923], [-3.846, 0.0, 1.923], [0.0, 0.0, 1.923], [-3.846, 4.08, 3.846], [0.0, 4.08, 3.846], [-1.923, 2.72, 3.846], [-5.77, 2.72, 3.846], [-1.954, 1.43, 5.854], [-5.748, 1.25, 5.658], [-0.055, 0.05, 5.724], [-3.802, -0.042, 5.83], [-5.76, 2.699, 7.422], [-7.638, 4.078, 7.56], [-3.879, 4.02, 7.791], [-1.838, 2.69, 7.926], [-6.123, 1.739, 9.478], [-7.282, 5.037, 9.672], [-3.238, 1.436, 9.91], [-4.82, 4.995, 9.824], [-0.908, 1.586, 9.994], [-2.092, 4.344, 11.238], [-6.451, 3.362, 11.249], [-4.486, 2.219, 11.702], [-0.558, 1.869, 12.259], [-7.261, 4.378, 13.255], [-3.052, 1.747, 13.439], [-1.212, 0.408, 14.005], [-1.348, 3.152, 14.226], [-4.18, 4.474, 14.301], [-6.103, 1.735, 14.479], [-6.986, 4.435, 15.683], [-3.268, 1.692, 15.785], [-5.136, 0.328, 17.12], [-2.251, 4.433, 17.1], [-0.388, 1.708, 17.088], [-5.139, 3.076, 17.086], [-7.104, 4.416, 18.452], [-3.224, 1.71, 18.505], [-1.305, 3.067, 19.83], [-6.128, 1.702, 19.836], [-4.218, 4.425, 19.845], [-1.311, 0.345, 19.832], [-3.223, 1.702, 21.23], [-7.094, 4.418, 21.238], [-5.136, 0.339, 22.618], [-2.32, 4.408, 22.575], [-0.342, 1.687, 22.534], [-5.172, 3.08, 22.616]]}, "structure_relaxed_in_r2scan": {"lattice_angstrom": [[0.0, 5.44, 0.0], [-7.693, 0.0, 0.0], [-0.862, -2.173, 40.001]], "species": ["Ir", "Ir", "Ir", "Ir", "La", "La", "Si", "Ir", "Si", "Si", "Ir", "Si", "Si", "Si", "Si", "Si", "Si", "Si", "Si", "Si", "Si", "Si", "Si", "Si", "Si", "Si", "Si", "Si", "Si", "Si", "Si", "Si", "Si", "Si", "Si", "Si", "Si", "Si", "Si", "Si", "Si", "Si", "Si", "Si", "Si", "Si", "Si", "Si", "Si", "Si", "Si", "Si", "Si", "Si", "Si", "Si", "Si", "Si", "Ir", "La", "Ir", "Si", "Si", "Si", "Si", "Ir", "Ir", "La", "La", "Ir", "Ir", "Ir", "La", "La", "Ir", "Ir", "Ir", "Ir", "La", "La", "Ir", "Ir", "Ir", "Ir", "La", "La", "Ir"], "cartesian_positions_angstrom": [[-2.469, 3.909, -16.064], [-6.102, 1.154, -16.017], [-0.568, 5.361, -14.821], [-0.425, 2.646, -14.71], [-5.325, 3.958, -14.69], [-3.321, 1.289, -14.456], [-6.439, 1.267, -13.586], [-2.33, 3.996, -13.287], [-0.12, 3.254, -12.473], [-1.005, 0.381, -12.52], [-6.554, 5.047, -11.797], [-4.055, 4.385, -11.742], [-2.07, 2.29, -11.626], [-5.66, 2.642, -11.58], [-7.633, 0.006, -9.681], [-3.813, 5.401, -9.61], [-5.718, 1.354, -9.603], [-1.909, 1.329, -9.53], [-7.677, 4.085, -7.748], [-3.839, 4.065, -7.683], [-5.76, 2.729, -7.682], [-1.906, 2.729, -7.659], [-5.767, 1.356, -5.773], [-1.908, 1.352, -5.759], [-3.838, 0.003, -5.772], [0.011, -0.013, -5.791], [-3.846, 4.08, -3.846], [0.0, 4.08, -3.846], [-1.923, 2.72, -3.846], [-5.77, 2.72, -3.846], [-1.923, 1.36, -1.923], [-5.77, 1.36, -1.923], [0.0, 0.0, -1.923], [-3.846, 0.0, -1.923], [0.0, 4.08, 0.0], [-3.846, 4.08, 0.0], [-5.77, 2.72, 0.0], [-1.923, 2.72, 0.0], [-5.77, 1.36, 1.923], [-1.923, 1.36, 1.923], [-3.846, 0.0, 1.923], [0.0, 0.0, 1.923], [-3.846, 4.08, 3.846], [0.0, 4.08, 3.846], [-1.923, 2.72, 3.846], [-5.77, 2.72, 3.846], [-1.937, 1.451, 5.86], [-5.738, 1.259, 5.665], [-0.044, 0.058, 5.722], [-3.785, -0.024, 5.809], [-5.752, 2.721, 7.422], [-7.62, 4.104, 7.562], [-3.857, 4.034, 7.748], [-1.811, 2.699, 7.936], [-6.21, 1.77, 9.467], [-7.265, 5.026, 9.7], [-3.215, 1.449, 9.953], [-4.796, 5.081, 9.747], [-0.921, 1.55, 10.008], [-2.13, 4.315, 11.303], [-6.467, 3.339, 11.28], [-4.48, 2.264, 11.723], [-0.547, 1.826, 12.273], [-7.27, 4.339, 13.286], [-3.087, 1.686, 13.459], [-1.227, 0.359, 14.014], [-1.354, 3.089, 14.231], [-4.182, 4.399, 14.373], [-6.114, 1.692, 14.51], [-7.025, 4.413, 15.736], [-3.291, 1.637, 15.823], [-5.167, 0.304, 17.168], [-2.253, 4.379, 17.085], [-0.428, 1.666, 17.077], [-5.154, 3.059, 17.108], [-7.139, 4.398, 18.451], [-3.238, 1.672, 18.501], [-1.325, 3.046, 19.845], [-6.148, 1.685, 19.83], [-4.208, 4.404, 19.85], [-1.317, 0.331, 19.832], [-3.218, 1.693, 21.244], [-7.136, 4.41, 21.248], [-5.17, 0.349, 22.578], [-2.31, 4.421, 22.59], [-0.363, 1.69, 22.548], [-5.165, 3.071, 22.57]]}}, {"contact_face": "(100)", "contact_strains_percent": [5.9, -0.1], "area_angstrom2": 62.8, "formula": "Ir35La17Si76", "electron_barrier_eV": 0.27, "hole_barrier_eV": 0.85, "interface_energy_J_per_m2": -0.1, "rough_electron_barriers_at_the_semiconductors_upper_and_lower_faces_from_the_field_in_its_middle_eV": [0.18, 0.36], "depth_of_the_deepest_atom_whose_bonding_differs_from_the_bulks_angstrom": 5.7, "k_mesh": [6, 2, 1], "largest_force_eV_per_angstrom": 0.063, "relaxation_settled": true, "thickest_mixed_layer_angstrom": 4.2, "contact_atoms": 52, "contact_atoms_over_3.6_angstrom_from_the_semiconductors": 28, "structure_from_the_learned_potential": {"lattice_angstrom": [[0.0, 5.44, 0.0], [-11.539, 0.0, 0.0], [5.082, 2.382, 38.709]], "species": ["Ir", "Ir", "Ir", "Ir", "La", "La", "Ir", "Ir", "Ir", "Ir", "La", "La", "Si", "Si", "Ir", "Si", "Si", "Si", "Si", "Ir", "Si", "Si", "Si", "Si", "Si", "Si", "Si", "Si", "Si", "Si", "Si", "Si", "Si", "Si", "Si", "Si", "Si", "Si", "Si", "Si", "Si", "Si", "Si", "Si", "Si", "Si", "Si", "Si", "Si", "Si", "Si", "Si", "Si", "Si", "Si", "Si", "Si", "Si", "Si", "Si", "Si", "Si", "Si", "Si", "Si", "Si", "Si", "Si", "Si", "Si", "Si", "Si", "Si", "Si", "Si", "Si", "Si", "Si", "Si", "Ir", "Si", "La", "Si", "Ir", "Si", "Si", "Si", "Si", "Si", "Ir", "Si", "Si", "Ir", "Ir", "Si", "Si", "La", "La", "Ir", "Ir", "Ir", "Ir", "La", "La", "Ir", "Ir", "Ir", "Ir", "La", "La", "Ir", "Ir", "Ir", "Ir", "La", "La", "Ir", "Ir", "Ir", "Ir", "La", "La", "Ir", "Ir", "Ir", "Ir", "La", "La"], "cartesian_positions_angstrom": [[-3.053, 1.95, -15.482], [-8.846, 1.922, -15.462], [-3.02, 4.682, -15.495], [-8.869, 4.631, -15.444], [-5.941, 0.293, -14.808], [-0.135, 0.795, -14.742], [-4.392, 3.3, -13.564], [-1.649, 3.386, -13.608], [-7.452, 3.217, -13.564], [-10.201, 3.328, -13.443], [-2.977, 0.629, -12.677], [-8.758, 0.559, -12.636], [-5.891, 1.949, -12.423], [-0.179, 4.64, -12.211], [-0.006, 1.366, -11.257], [-4.272, 3.477, -11.172], [-1.826, 3.167, -11.216], [-7.378, 3.549, -11.148], [-9.889, 3.24, -11.088], [-5.742, 0.017, -11.125], [-5.818, 2.068, -9.911], [-11.116, 4.951, -9.791], [-1.85, 1.348, -9.673], [-3.792, 5.359, -9.68], [-7.596, 0.028, -9.619], [-9.6, 1.338, -9.576], [-1.934, 2.66, -7.71], [-0.023, 4.012, -7.697], [-3.81, 4.108, -7.69], [-7.704, 4.133, -7.677], [-9.603, 2.706, -7.657], [-5.766, 2.813, -7.679], [-1.916, 1.352, -5.759], [-9.616, 1.35, -5.747], [-5.761, 1.369, -5.799], [-0.001, -0.012, -5.794], [-7.693, 0.019, -5.748], [-3.834, 0.01, -5.761], [0.0, 4.08, -3.846], [-7.693, 4.08, -3.846], [-3.846, 4.08, -3.846], [-9.616, 2.72, -3.846], [-5.77, 2.72, -3.846], [-1.923, 2.72, -3.846], [-9.616, 1.36, -1.923], [-5.77, 1.36, -1.923], [-1.923, 1.36, -1.923], [-7.693, 0.0, -1.923], [-3.846, 0.0, -1.923], [0.0, 0.0, -1.923], [-7.693, 4.08, 0.0], [-3.846, 4.08, 0.0], [0.0, 4.08, 0.0], [-5.77, 2.72, 0.0], [-1.923, 2.72, 0.0], [-9.616, 2.72, 0.0], [-5.77, 1.36, 1.923], [-1.923, 1.36, 1.923], [-9.616, 1.36, 1.923], [-3.846, 0.0, 1.923], [0.0, 0.0, 1.923], [-7.693, 0.0, 1.923], [-3.846, 4.08, 3.846], [0.0, 4.08, 3.846], [-7.693, 4.08, 3.846], [-1.923, 2.72, 3.846], [-9.616, 2.72, 3.846], [-5.77, 2.72, 3.846], [-1.9, 1.305, 5.786], [-9.685, 1.351, 5.717], [-5.753, 1.384, 5.808], [-0.062, -0.106, 5.817], [-7.717, 0.122, 5.672], [-3.817, -0.024, 5.807], [-5.774, 2.977, 7.601], [-9.342, 2.794, 7.528], [-3.64, 3.9, 7.62], [-7.633, 4.32, 7.596], [-11.239, 4.189, 7.843], [-11.127, 1.208, 8.066], [-2.036, 2.21, 7.983], [-5.184, 0.426, 9.223], [-9.214, 1.418, 9.525], [-0.77, 3.317, 9.796], [-6.293, 3.002, 9.959], [-8.075, 4.867, 9.907], [-2.812, 4.426, 9.901], [-0.086, 0.132, 10.029], [-2.568, 1.529, 10.289], [-8.373, 2.883, 11.135], [-4.368, 3.099, 11.34], [-10.63, 2.775, 11.481], [-6.452, 4.76, 11.742], [-0.849, 1.218, 11.901], [-6.578, 1.626, 12.208], [-0.938, 4.211, 12.269], [-9.41, 0.127, 12.765], [-3.693, 0.282, 12.943], [-5.046, 2.908, 13.605], [-10.916, 2.998, 13.818], [-2.268, 3.032, 13.823], [-8.022, 2.85, 13.855], [-6.594, 0.08, 14.871], [-0.803, 0.336, 14.908], [-3.802, 1.612, 15.684], [-9.446, 1.547, 15.639], [-3.732, 4.297, 15.702], [-9.497, 4.31, 15.647], [-6.599, 2.862, 16.714], [-0.881, 3.014, 16.703], [-5.157, 0.208, 17.592], [-10.914, 0.241, 17.598], [-2.335, 0.253, 17.579], [-8.09, 0.207, 17.605], [-3.744, 2.949, 18.511], [-9.515, 2.953, 18.466], [-0.872, 4.287, 19.428], [-6.617, 4.318, 19.448], [-0.862, 1.568, 19.461], [-6.634, 1.601, 19.452], [-3.748, 0.23, 20.421], [-9.515, 0.239, 20.401], [-2.34, 2.89, 21.325], [-8.1, 3.01, 21.298], [-10.926, 2.908, 21.304], [-5.166, 2.99, 21.324], [-0.861, 0.051, 22.167], [-6.627, 0.376, 22.168]]}, "structure_relaxed_in_r2scan": {"lattice_angstrom": [[0.0, 5.44, 0.0], [-11.539, 0.0, 0.0], [5.059, 2.425, 38.724]], "species": ["Ir", "Ir", "Ir", "Ir", "La", "La", "Ir", "Ir", "Ir", "Ir", "La", "La", "Si", "Si", "Ir", "Si", "Si", "Si", "Si", "Ir", "Si", "Si", "Si", "Si", "Si", "Si", "Si", "Si", "Si", "Si", "Si", "Si", "Si", "Si", "Si", "Si", "Si", "Si", "Si", "Si", "Si", "Si", "Si", "Si", "Si", "Si", "Si", "Si", "Si", "Si", "Si", "Si", "Si", "Si", "Si", "Si", "Si", "Si", "Si", "Si", "Si", "Si", "Si", "Si", "Si", "Si", "Si", "Si", "Si", "Si", "Si", "Si", "Si", "Si", "Si", "Si", "Si", "Si", "Si", "Ir", "Si", "La", "Si", "Ir", "Si", "Si", "Si", "Si", "Si", "Ir", "Si", "Si", "Ir", "Ir", "Si", "Si", "La", "La", "Ir", "Ir", "Ir", "Ir", "La", "La", "Ir", "Ir", "Ir", "Ir", "La", "La", "Ir", "Ir", "Ir", "Ir", "La", "La", "Ir", "Ir", "Ir", "Ir", "La", "La", "Ir", "Ir", "Ir", "Ir", "La", "La"], "cartesian_positions_angstrom": [[-3.007, 1.895, -15.525], [-8.878, 1.877, -15.485], [-3.049, 4.631, -15.515], [-8.866, 4.605, -15.457], [-5.924, 0.201, -14.76], [-0.133, 0.763, -14.741], [-4.341, 3.238, -13.577], [-1.635, 3.32, -13.608], [-7.468, 3.181, -13.58], [-10.193, 3.302, -13.465], [-2.972, 0.606, -12.684], [-8.763, 0.553, -12.66], [-5.879, 1.942, -12.424], [-0.178, 4.598, -12.211], [-0.014, 1.354, -11.267], [-4.25, 3.52, -11.178], [-1.818, 3.17, -11.186], [-7.374, 3.583, -11.162], [-9.855, 3.238, -11.092], [-5.747, 0.053, -11.061], [-5.822, 2.129, -9.915], [-11.119, 4.932, -9.822], [-1.841, 1.327, -9.659], [-3.799, 5.392, -9.646], [-7.618, 0.044, -9.596], [-9.618, 1.347, -9.587], [-1.94, 2.656, -7.719], [-0.025, 4.019, -7.703], [-3.805, 4.121, -7.681], [-7.725, 4.136, -7.67], [-9.612, 2.694, -7.659], [-5.772, 2.83, -7.672], [-1.914, 1.359, -5.762], [-9.62, 1.349, -5.747], [-5.764, 1.369, -5.802], [-0.002, -0.013, -5.795], [-7.696, 0.02, -5.747], [-3.83, 0.016, -5.756], [0.0, 4.08, -3.846], [-7.693, 4.08, -3.846], [-3.846, 4.08, -3.846], [-9.616, 2.72, -3.846], [-5.77, 2.72, -3.846], [-1.923, 2.72, -3.846], [-9.616, 1.36, -1.923], [-5.77, 1.36, -1.923], [-1.923, 1.36, -1.923], [-7.693, 0.0, -1.923], [-3.846, 0.0, -1.923], [0.0, 0.0, -1.923], [-7.693, 4.08, 0.0], [-3.846, 4.08, 0.0], [0.0, 4.08, 0.0], [-5.77, 2.72, 0.0], [-1.923, 2.72, 0.0], [-9.616, 2.72, 0.0], [-5.77, 1.36, 1.923], [-1.923, 1.36, 1.923], [-9.616, 1.36, 1.923], [-3.846, 0.0, 1.923], [0.0, 0.0, 1.923], [-7.693, 0.0, 1.923], [-3.846, 4.08, 3.846], [0.0, 4.08, 3.846], [-7.693, 4.08, 3.846], [-1.923, 2.72, 3.846], [-9.616, 2.72, 3.846], [-5.77, 2.72, 3.846], [-1.892, 1.317, 5.77], [-9.683, 1.367, 5.72], [-5.733, 1.378, 5.806], [-0.044, -0.093, 5.815], [-7.721, 0.113, 5.702], [-3.788, -0.041, 5.817], [-5.758, 2.962, 7.608], [-9.404, 2.77, 7.575], [-3.594, 3.883, 7.65], [-7.646, 4.262, 7.597], [-11.265, 4.218, 7.875], [-11.286, 1.257, 8.07], [-2.047, 2.146, 8.022], [-5.218, 0.406, 9.234], [-9.3, 1.367, 9.534], [-0.752, 3.321, 9.833], [-6.292, 2.96, 9.995], [-8.089, 4.825, 9.896], [-2.819, 4.417, 9.954], [0.006, 0.13, 10.087], [-2.576, 1.513, 10.317], [-8.385, 2.853, 11.11], [-4.349, 3.027, 11.292], [-10.626, 2.798, 11.524], [-6.509, 4.767, 11.757], [-0.853, 1.227, 11.927], [-6.593, 1.652, 12.232], [-0.954, 4.161, 12.3], [-9.414, 0.117, 12.752], [-3.706, 0.25, 12.953], [-5.023, 2.922, 13.578], [-10.882, 2.975, 13.845], [-2.286, 3.002, 13.862], [-8.078, 2.834, 13.86], [-6.63, 0.08, 14.88], [-0.808, 0.305, 14.912], [-3.863, 1.605, 15.694], [-9.507, 1.534, 15.688], [-3.765, 4.298, 15.715], [-9.506, 4.299, 15.685], [-6.629, 2.875, 16.713], [-0.908, 2.982, 16.694], [-5.16, 0.215, 17.628], [-10.931, 0.219, 17.615], [-2.349, 0.248, 17.575], [-8.095, 0.192, 17.62], [-3.758, 2.945, 18.496], [-9.538, 2.928, 18.465], [-0.906, 4.267, 19.442], [-6.63, 4.334, 19.488], [-0.888, 1.54, 19.489], [-6.631, 1.602, 19.462], [-3.75, 0.212, 20.429], [-9.535, 0.224, 20.397], [-2.367, 2.863, 21.324], [-8.136, 3.004, 21.27], [-10.909, 2.898, 21.275], [-5.143, 2.973, 21.289], [-0.875, 0.01, 22.198], [-6.652, 0.382, 22.194]]}}], "notes_on_the_results": {"notes": ["in all of its cells the two crystals have mixed, so the interface isn't abrupt: the barrier there is that of the mixed layer found, and not of the contact's own crystal and face, and the interface energy includes the heat of that reaction, as far as this thin cell and short search let it go"]}, "run_times": ["structure search with the learned potential PET-MAD, 3 runs (87 to 169 atoms): 431 to 736 s each on 16 vCPUs (AMD EPYC, Intel Xeon).", "r²SCAN relaxation in our DFT code, 2 runs (87 to 128 atoms): 101 to 219 s each on 16 vCPUs (AMD EPYC).", "r²SCAN single point in our DFT code (87 atoms): 237 s on 16 vCPUs (AMD EPYC).", "r²SCAN single point in our DFT code (128 atoms): 173 s on 16 vCPUs (Intel Xeon)."]}